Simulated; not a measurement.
{"formula": "Hf2FeAl", "space_group": "P4/mmm", "property": "plasma frequency and Fermi velocity", "method": {"name": "r²SCAN", "program": "The DFT code and BoltzTraP2 26.3.1", "known_error": "In our tests on 28 metals, its plasma frequencies missed the measured ones by 13% in the median and were mostly too high, most of all in the magnets Fe and FeSn, at 1.7 and 2.6 times the measured."}, "notes": ["BoltzTraP2 interpolated the bands from 900 irreducible k-points. The sums over the Fermi surface are at 300 K, without spin–orbit coupling. The plasma frequency is Drude's, unscreened. All electrons are taken to have one mean free path λ, which isn't calculated. Correlations that make electrons heavier are left out.", "These are the figures of the magnetic order that is given, and can change much with that order.", "The remaining notes are on the crystal's structure and ground state.", "r²SCAN puts the magnetic metals Cr, Fe and Co too low in energy beside many of their compounds, so one that has been made can seem unstable, most of all where that element is among its competing phases.", "r²SCAN can give a metal moments that are too large, or that the real one lacks, and can choose the wrong order."], "values": {"plasma_frequency_eV": 2.9, "rms_fermi_velocity_1e5_m_per_s": 3.34, "resistivity_times_mean_free_path_1e-16_ohm_m2": 21.4, "lowest_plasma_frequency_eV": 2.12, "highest_plasma_frequency_eV": 3.22, "resistivity_times_mean_free_path_along_best_axis_1e-16_ohm_m2": 17.9, "resistivity_times_mean_free_path_along_worst_axis_1e-16_ohm_m2": 35.1}, "structure": {"cell": {"a": 3.255, "c": 6.547}, "sites": [["Hf", "2g", 0, 0, 0.229], ["Fe", "1c", 0.5, 0.5, 0], ["Al", "1d", 0.5, 0.5, 0.5]], "relaxed_in": "r²SCAN", "starting_structure": "a calculated one from the Alexandria database"}, "ground_state": {"method": "r²SCAN", "program": "dft", "energy_above_hull_meV_per_atom": 88, "magnetic_order": "antiferromagnetic"}, "notes_on_the_results": {"notes": ["The plasma frequency is 3.22 eV in the ab plane and 2.12 along c, with a root mean square of 2.90. On their own k-mesh, these sums have 0.50 states per eV and atom at the Fermi level.", "The resistivity times λ is 17.9 × 10⁻¹⁶ Ω m² in the ab plane and 35.1 along c, with a harmonic mean of 21.4."]}, "run_times": {"this_property": ["r²SCAN single point with band energies, 7 runs (8 atoms, 1,536 k-points, spin-polarised): from 16 s (bands at 70 k-points) to 42 s (bands at 320 k-points) on 16 vCPUs (Intel Xeon), summing to 3.5 min.", "BoltzTraP2, band interpolation and Boltzmann transport, 4 runs (8 atoms, 16 bands): from 3 s (70 irreducible k-points) to 8 s (900 irreducible k-points) on 4 vCPUs (AMD EPYC), summing to 18 s.", "Together these used 57 vCPU-minutes."]}}